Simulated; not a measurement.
{"formula": "GaAlP2", "space_group": "R3m", "property": "surface energy and band edges", "of": {"face": "(0 1 -1 8)", "terminations": ["GaAlP2, with GaAlP2 at 1.93 Å beneath it as cut", "GaAlP2, with GaAlP2 at 1.93 Å beneath it as cut"]}, "method": {"name": "r²SCAN on a slab, with HSE06 for the band edges that are marked so", "program": "dft", "known_error": "In our tests on ten faces, ionisation energies were on average 0.4 eV off in HSE06 and 0.8 in r²SCAN, and up to 1.1 and 1.7 too low (MgO), and seven faces' affinities 0.3 and 0.4 eV off on average, and up to 0.9 and 1.2; the surface energy is untested."}, "notes": ["The band edges are the crystal's own, and leave out the face's states in the gap, which either side may hold.", "The cut breaks 4.7 Al–P (2.37 Å) and 4.7 Ga–P (2.37 Å) bonds per nm², for the two new faces together.", "The slab's two sides end in the same planes, but their atoms may lie differently, so its energy and stress are their means, and any pair of numbers has one for each.", "The slab is bare and stoichiometric. A learned potential (PET-OMat) chose its cut and starting positions, from which r²SCAN relaxed it, with its middle held. A reconstruction may have been missed.", "The remaining notes are on the crystal's structure and ground state.", "The gap in r²SCAN is typically 20 to 30% too narrow, by our tests."], "values": {"mean_surface_energy_J_per_m2": 0.98, "ionisation_energy_eV": [5.69, 5.75], "electron_affinity_eV": [3.81, 3.87], "ionisation_energy_hse06_eV": [5.93, 5.99], "electron_affinity_hse06_eV": [3.68, 3.73], "empty_surface_states_below_conduction_bottom_eV": 0.44, "mean_tensile_surface_stress_averaged_over_directions_N_per_m": 0.6, "outer_atoms_move_out_from_slab_middle_A": [{"P": 0.18, "Al": -0.43, "Ga": -0.42}, {"P": 0.18, "Al": -0.41, "Ga": -0.45}]}, "structure": {"cell": {"a": 3.866, "c": 18.936}, "sites": [["Ga", "3a", 0, 0, 0], ["Al", "3a", 0, 0, 0.4997], ["P", "3a", 0, 0, 0.125], ["P", "3a", 0, 0, 0.6249]], "relaxed_in": "r²SCAN", "starting_structure": "a guess, made by putting other elements into another crystal's structure, and relaxing or resizing it with learned potentials", "slab": {"atoms": 40, "thickness_A": 19.3, "surface_cell": {"a": 3.87, "b": 10.93, "gamma": 90.0}}}, "ground_state": {"method": "r²SCAN", "program": "dft", "energy_above_hull_meV_per_atom": 3, "magnetic_order": "none"}, "run_times": {"this_property": ["The learned potential PET-OMat, first guess at the structure, which DFT may not use (4 atoms): 8 s on 4 vCPUs (AMD EPYC).", "The learned potential PET-OMat, screening and relaxations of candidate slabs, 5 runs (at most 128 atoms): from 30 s (1 face) to 2.2 min (12 faces) on 16 vCPUs, summing to 4.9 min.", "r²SCAN relaxation in a fixed cell, 4 runs (cell with vacuum): from 13 s (28 atoms, 9 k-points, 4 steps) to 26 s (40 atoms, 10 k-points, 4 steps) on 16 vCPUs (AMD EPYC), summing to 85 s.", "r²SCAN single point, 13 runs: from 6 s (4 atoms, 144 k-points) to 47 s (4 atoms, 2,548 k-points) on 4 vCPUs (AMD EPYC), summing to 3.7 min.", "r²SCAN single point, 10 runs: from 18 s (40 atoms, 9 k-points, cell with vacuum) to 1.9 min (56 atoms, 63 k-points, cell with vacuum) on 16 vCPUs (AMD EPYC), summing to 7.3 min.", "r²SCAN single point with band energies, 2 runs (40 atoms, cell with vacuum): 43 s (9 k-points, bands at 20 k-points) and 69 s (12 k-points, bands at 21 k-points) on 16 vCPUs (AMD EPYC).", "r²SCAN single point with band energies (4 atoms, 108 k-points, bands at 1 k-point): 4 s on 4 vCPUs (AMD EPYC).", "HSE06 single point with band energies (4 atoms, 108 k-points, bands at 1 k-point): 8 s on 16 vCPUs (AMD EPYC).", "HSE06 single point, 2 runs (28 atoms, cell with vacuum): 2.2 min (4 k-points) and 4.5 min (8 k-points) on 16 vCPUs (AMD EPYC).", "Together these used 6.2 vCPU-hours.", "These runs were for 6 cuts of its faces together."]}}